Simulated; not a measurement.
{"series": "Core levels after adsorption of GaMe3 on hydroxylated HfO₂", "what_changes": "its form and face", "about": "These values are gathered from the members' own records, and the series may have further members that aren't given here. A pair of members is compared in the methods that have both. The methods disagree on it if two put it in opposite orders, each by more than any stated margin, and it's otherwise too close to tell if one is within that margin. Signs are counted likewise. A percentage is null where the mean size is within the margin. Agreement between methods doesn't show that they're right.", "quantities": [{"quantity": "Ga 2p3/2 binding energy from the clean face's vacuum level, in eV", "methods_and_checks": ["Plane-wave PAW DFT in VASP 6.6.1, as the difference of total energies with and without a core hole, corrected on a surface for the hole's periodic images. Each functional takes the same structure, which r²SCAN+rVV10 in our DFT code relaxed, mostly from a learned potential's proposal. Each element's binding energies are tied to one measured line, so the functionals' agreement on their size shows little, and it's their changes between members that test them. The runs have a frozen core, and on our test molecules r²SCAN's 2p shifts of Al, Si, P and S were on average 6 to 7% larger than all-electron PySCF's, by up to 0.6 eV, and some metals' were off by as large a share or more. A small shift whose initial- and final-state parts nearly cancel can be off by a larger one. A member with unlike atoms of an element gives the sort that its note names. Unless the quantity names an element, that atom can be of another element from one member to the next, as the one that binds comes first. Outside metals each face has its own zero, its vacuum level, so a change of binding energy between faces includes that of their potentials, and spectra wouldn't show it as it stands. Members can differ in their site and coverage, and their own records have the known errors."], "members": [{"member": "hydroxylated monoclinic HfO₂(-111), with 2.3 terminal OH and 2.3 bridging OH per nm²", "note": "2p3/2 of Ga in GaMe3, bonded to 3 C, and to O of the surface; its sort is unchecked against measurements", "r²SCAN": 1121.27, "HSE06": 1121.28, "PBEsol": 1121.14}, {"member": "amorphous HfO₂ with 6.7 OH per nm²", "note": "2p3/2 of Ga in GaMe3, bonded to 3 C, and to O of the surface; its sort is unchecked against measurements", "r²SCAN": 1120.47, "HSE06": 1120.49, "PBEsol": 1120.36}], "agreement": {"margin": 0.1, "all methods": {"on_each_member's_sign": {"agree": 2, "disagree": 0}, "on_each_pair's_order": {"agree": 1, "disagree": 0}}, "HSE06 against r²SCAN": {"on_each_member's_sign": {"agree": 2, "disagree": 0}, "on_each_pair's_order": {"agree": 1, "disagree": 0}, "mean_difference": 0.015, "mean_absolute_difference_as_percent_of_the_mean_size": 0.0, "mean_absolute_difference_in_changes_between_members_as_percent_of_their_mean_size": 1.2}, "PBEsol against r²SCAN": {"on_each_member's_sign": {"agree": 2, "disagree": 0}, "on_each_pair's_order": {"agree": 1, "disagree": 0}, "mean_difference": -0.12, "mean_absolute_difference_as_percent_of_the_mean_size": 0.0, "mean_absolute_difference_in_changes_between_members_as_percent_of_their_mean_size": 2.5}}}, {"quantity": "shift from free GaMe3's Ga bonded to 3 C, in eV", "methods_and_checks": ["Plane-wave PAW DFT in VASP 6.6.1, as the difference of total energies with and without a core hole, corrected on a surface for the hole's periodic images. Each functional takes the same structure, which r²SCAN+rVV10 in our DFT code relaxed, mostly from a learned potential's proposal. Each element's binding energies are tied to one measured line, so the functionals' agreement on their size shows little, and it's their changes between members that test them. The runs have a frozen core, and on our test molecules r²SCAN's 2p shifts of Al, Si, P and S were on average 6 to 7% larger than all-electron PySCF's, by up to 0.6 eV, and some metals' were off by as large a share or more. A small shift whose initial- and final-state parts nearly cancel can be off by a larger one. A member with unlike atoms of an element gives the sort that its note names. Unless the quantity names an element, that atom can be of another element from one member to the next, as the one that binds comes first. Outside metals each face has its own zero, its vacuum level, so a change of binding energy between faces includes that of their potentials, and spectra wouldn't show it as it stands. Members can differ in their site and coverage, and their own records have the known errors."], "members": [{"member": "hydroxylated monoclinic HfO₂(-111), with 2.3 terminal OH and 2.3 bridging OH per nm²", "note": "2p3/2 of Ga in GaMe3, bonded to 3 C, and to O of the surface; counted from free GaMe3's Ga bonded to 3 C; its sort is unchecked against measurements", "r²SCAN": -1.88, "HSE06": -1.88, "PBEsol": -1.93}, {"member": "amorphous HfO₂ with 6.7 OH per nm²", "note": "2p3/2 of Ga in GaMe3, bonded to 3 C, and to O of the surface; counted from free GaMe3's Ga bonded to 3 C; its sort is unchecked against measurements", "r²SCAN": -2.69, "HSE06": -2.67, "PBEsol": -2.72}], "agreement": {"margin": 0.1, "all methods": {"on_each_member's_sign": {"agree": 2, "disagree": 0}, "on_each_pair's_order": {"agree": 1, "disagree": 0}}, "HSE06 against r²SCAN": {"on_each_member's_sign": {"agree": 2, "disagree": 0}, "on_each_pair's_order": {"agree": 1, "disagree": 0}, "mean_difference": 0.01, "mean_absolute_difference_as_percent_of_the_mean_size": 0.4, "mean_absolute_difference_in_changes_between_members_as_percent_of_their_mean_size": 2.5}, "PBEsol against r²SCAN": {"on_each_member's_sign": {"agree": 2, "disagree": 0}, "on_each_pair's_order": {"agree": 1, "disagree": 0}, "mean_difference": -0.04, "mean_absolute_difference_as_percent_of_the_mean_size": 1.8, "mean_absolute_difference_in_changes_between_members_as_percent_of_their_mean_size": 2.5}}}, {"quantity": "C 1s binding energy from the clean face's vacuum level, in eV", "methods_and_checks": ["Plane-wave PAW DFT in VASP 6.6.1, as the difference of total energies with and without a core hole, corrected on a surface for the hole's periodic images. Each functional takes the same structure, which r²SCAN+rVV10 in our DFT code relaxed, mostly from a learned potential's proposal. Each element's binding energies are tied to one measured line, so the functionals' agreement on their size shows little, and it's their changes between members that test them. The runs have a frozen core, and on our test molecules r²SCAN's 2p shifts of Al, Si, P and S were on average 6 to 7% larger than all-electron PySCF's, by up to 0.6 eV, and some metals' were off by as large a share or more. A small shift whose initial- and final-state parts nearly cancel can be off by a larger one. A member with unlike atoms of an element gives the sort that its note names. Unless the quantity names an element, that atom can be of another element from one member to the next, as the one that binds comes first. Outside metals each face has its own zero, its vacuum level, so a change of binding energy between faces includes that of their potentials, and spectra wouldn't show it as it stands. Members can differ in their site and coverage, and their own records have the known errors."], "members": [{"member": "hydroxylated monoclinic HfO₂(-111), with 2.3 terminal OH and 2.3 bridging OH per nm²", "note": "1s of C in GaMe3, bonded to 3 H and Ga; the mean of 1 at 288.33 and 2 at 288.34 in r²SCAN; its sort is unchecked against measurements", "r²SCAN": 288.34, "HSE06": 288.36, "PBEsol": 288.39}, {"member": "amorphous HfO₂ with 6.7 OH per nm²", "note": "1s of C in GaMe3, bonded to 3 H and Ga; its sort is unchecked against measurements", "r²SCAN": 287.47, "HSE06": 287.5, "PBEsol": 287.52}], "agreement": {"margin": 0.1, "all methods": {"on_each_member's_sign": {"agree": 2, "disagree": 0}, "on_each_pair's_order": {"agree": 1, "disagree": 0}}, "HSE06 against r²SCAN": {"on_each_member's_sign": {"agree": 2, "disagree": 0}, "on_each_pair's_order": {"agree": 1, "disagree": 0}, "mean_difference": 0.025, "mean_absolute_difference_as_percent_of_the_mean_size": 0.0, "mean_absolute_difference_in_changes_between_members_as_percent_of_their_mean_size": 1.1}, "PBEsol against r²SCAN": {"on_each_member's_sign": {"agree": 2, "disagree": 0}, "on_each_pair's_order": {"agree": 1, "disagree": 0}, "mean_difference": 0.05, "mean_absolute_difference_as_percent_of_the_mean_size": 0.0, "mean_absolute_difference_in_changes_between_members_as_percent_of_their_mean_size": 0.0}}}, {"quantity": "shift from free GaMe3's C bonded to 3 H and Ga, in eV", "methods_and_checks": ["Plane-wave PAW DFT in VASP 6.6.1, as the difference of total energies with and without a core hole, corrected on a surface for the hole's periodic images. Each functional takes the same structure, which r²SCAN+rVV10 in our DFT code relaxed, mostly from a learned potential's proposal. Each element's binding energies are tied to one measured line, so the functionals' agreement on their size shows little, and it's their changes between members that test them. The runs have a frozen core, and on our test molecules r²SCAN's 2p shifts of Al, Si, P and S were on average 6 to 7% larger than all-electron PySCF's, by up to 0.6 eV, and some metals' were off by as large a share or more. A small shift whose initial- and final-state parts nearly cancel can be off by a larger one. A member with unlike atoms of an element gives the sort that its note names. Unless the quantity names an element, that atom can be of another element from one member to the next, as the one that binds comes first. Outside metals each face has its own zero, its vacuum level, so a change of binding energy between faces includes that of their potentials, and spectra wouldn't show it as it stands. Members can differ in their site and coverage, and their own records have the known errors."], "members": [{"member": "hydroxylated monoclinic HfO₂(-111), with 2.3 terminal OH and 2.3 bridging OH per nm²", "note": "1s of C in GaMe3, bonded to 3 H and Ga; the mean of 1 at -1.25 and 2 at -1.23 in r²SCAN; counted from free GaMe3's C bonded to 3 H and Ga; its sort is unchecked against measurements", "r²SCAN": -1.24, "HSE06": -1.24, "PBEsol": -1.28}, {"member": "amorphous HfO₂ with 6.7 OH per nm²", "note": "1s of C in GaMe3, bonded to 3 H and Ga; counted from free GaMe3's C bonded to 3 H and Ga; its sort is unchecked against measurements", "r²SCAN": -2.11, "HSE06": -2.1, "PBEsol": -2.15}], "agreement": {"margin": 0.1, "all methods": {"on_each_member's_sign": {"agree": 2, "disagree": 0}, "on_each_pair's_order": {"agree": 1, "disagree": 0}}, "HSE06 against r²SCAN": {"on_each_member's_sign": {"agree": 2, "disagree": 0}, "on_each_pair's_order": {"agree": 1, "disagree": 0}, "mean_difference": 0.005, "mean_absolute_difference_as_percent_of_the_mean_size": 0.3, "mean_absolute_difference_in_changes_between_members_as_percent_of_their_mean_size": 1.1}, "PBEsol against r²SCAN": {"on_each_member's_sign": {"agree": 2, "disagree": 0}, "on_each_pair's_order": {"agree": 1, "disagree": 0}, "mean_difference": -0.04, "mean_absolute_difference_as_percent_of_the_mean_size": 2.4, "mean_absolute_difference_in_changes_between_members_as_percent_of_their_mean_size": 0.0}}}, {"quantity": "shift from the substrate's own line, of a surface atom that the species has changed, in eV", "methods_and_checks": ["Plane-wave PAW DFT in VASP 6.6.1, as the difference of total energies with and without a core hole, corrected on a surface for the hole's periodic images. Each functional takes the same structure, which r²SCAN+rVV10 in our DFT code relaxed, mostly from a learned potential's proposal. Each element's binding energies are tied to one measured line, so the functionals' agreement on their size shows little, and it's their changes between members that test them. The runs have a frozen core, and on our test molecules r²SCAN's 2p shifts of Al, Si, P and S were on average 6 to 7% larger than all-electron PySCF's, by up to 0.6 eV, and some metals' were off by as large a share or more. A small shift whose initial- and final-state parts nearly cancel can be off by a larger one. A member with unlike atoms of an element gives the sort that its note names. Unless the quantity names an element, that atom can be of another element from one member to the next, as the one that binds comes first. Outside metals each face has its own zero, its vacuum level, so a change of binding energy between faces includes that of their potentials, and spectra wouldn't show it as it stands. Members can differ in their site and coverage, and their own records have the known errors."], "members": [{"member": "hydroxylated monoclinic HfO₂(-111), with 2.3 terminal OH and 2.3 bridging OH per nm²", "note": "1s of surface O bonded to H and Hf, and to Ga of the species; its sort is unchecked against measurements", "r²SCAN": 1.48, "HSE06": 1.45, "PBEsol": 1.34}, {"member": "amorphous HfO₂ with 6.7 OH per nm²", "note": "1s of surface O bonded to H and Hf, and to Ga of the species; its sort is unchecked against measurements", "r²SCAN": 1.22, "HSE06": 1.2, "PBEsol": 1.06}], "agreement": {"margin": 0.1, "all methods": {"on_each_member's_sign": {"agree": 2, "disagree": 0}, "on_each_pair's_order": {"agree": 1, "disagree": 0}}, "HSE06 against r²SCAN": {"on_each_member's_sign": {"agree": 2, "disagree": 0}, "on_each_pair's_order": {"agree": 1, "disagree": 0}, "mean_difference": -0.025, "mean_absolute_difference_as_percent_of_the_mean_size": 1.9, "mean_absolute_difference_in_changes_between_members_as_percent_of_their_mean_size": 3.8}, "PBEsol against r²SCAN": {"on_each_member's_sign": {"agree": 2, "disagree": 0}, "on_each_pair's_order": {"agree": 1, "disagree": 0}, "mean_difference": -0.15, "mean_absolute_difference_as_percent_of_the_mean_size": 11.1, "mean_absolute_difference_in_changes_between_members_as_percent_of_their_mean_size": 7.7}}}]}